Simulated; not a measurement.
{"property": "core-level binding energies and their shifts (XPS)", "surface": "bare NiAl(110)", "species": "HNEtMe (ethylmethylamine), adsorbed whole. Its N is bonded to 1 Al of the surface.", "structure_from": "r²SCAN+rVV10 in our DFT code relaxed it, after a search with a learned potential. It's the lowest structure found in which the adsorbate stays whole, and its reactions, which may lead lower, weren't searched for. In that functional it lies at -1.21 eV from the clean slab and the free adsorbate.", "series": ["Core levels after adsorption of the secondary amines on bare NiAl(110), changing the alkyl groups", "Core levels after adsorption of HNEtMe on bare silicides and aluminides, changing the compound"], "slab": "The slab was cut from the bulk crystal, with 4 atomic layers. The lowest 2 are held at the bulk's places. Here its cell has 32 Ni, 32 Al, 3 C, N and 9 H in all, on 0.92 nm², which makes 1.08 of the added species per nm².", "definition": "A binding energy is the energy that takes one electron out of that atom's core shell, with the other electrons relaxed and the nuclei held, as in the main line of an X-ray photoelectron spectrum (XPS). It counts from the Fermi level. For a shift from a gas, the clean face's work function is added. A shift is this line less the other, so that a positive one is a higher binding energy. Its initial-state part is the change in the depth of the shell's Kohn–Sham level without a hole, and its final-state part is the rest, which is negative where the hole is better screened. Satellites, multiplets and vibrations are left out.", "method": "Plane-wave PAW DFT in VASP 6.6.1, in r²SCAN, RPBE and PBEsol, all on that one structure, with a cutoff of 450 eV, real-space projectors, Gaussian smearing of 0.15 eV, a Γ-centred 3×3 mesh, and the Coulomb kernel cut off across the vacuum. The PAW files are Ni, Al_GW, C, N_GW and H. Each energy is the difference of two self-consistent total energies, with and without the hole (ΔSCF). The hole is spherical and has no spin, and the rest of the core is frozen. The runs have no spin. The electron goes to the Fermi level. Our own classical correction, for a charge and its mirror image with the calculated dipole, takes out the repulsion of the hole's periodic images. Charges are Bader's, from critic2, and count the hole's own. They're only a rough guide to a shift, since a hole makes its atom's basin swell, and the border between two atoms of one element moves easily. So a species' gain of Bader electrons overstates what the hole draws from the slab, most of all where its atom is bonded to the surface. A bond here is a distance within about 0.4 Å of the sum of two covalent radii.", "scale": "The calculation gives only differences, so each functional is made to match one measured line of each element, which no shift depends on: N 1s at 405.52 eV in NH3 gas (as given by Jana and Herbert, 2023); C 1s at 290.84 eV in CH4 gas (as given by Wang and Chong, 2025); Al 2p3/2 at 72.7 eV from the Fermi level in aluminium (as given by Preobrajenski et al., 2021); Ni 2p3/2 at 852.8 eV from the Fermi level in NiAl (as given by Hsu et al., 1988).", "known_errors": "Our lab check was on faces of metals, clean and with atoms or small molecules. r²SCAN missed 19 measured shifts of the substrate's own top atoms by 0.07 eV on average, or 20% of their mean size (RPBE by 0.06 eV and PBEsol by 0.06 eV), and by 0.1 at most, and had the right sign in 15 of the 15 of 0.2 eV or more. It missed 34 binding energies by 0.20 eV on average, or 0.05% (RPBE by 0.26 eV and PBEsol by 0.27 eV), and by 0.7 at most. In a change of those from one species or surface to another it missed by 0.29 eV, or 23% of the changes' mean size. That met our own marks. It had no case like this one, with such a species on this sort of substrate, so these values' errors may be larger. The scale of Al is set in a metallic crystal, and carries over to other materials less well. On such scales r²SCAN's binding energies of gases were off from measurements by -0.1 to +0.1 eV for Sn, -1.2 to -0.3 eV for Ti, -1.1 to -0.3 eV for Cr, +0.3 to +0.4 eV for Fe and +0.2 to +0.9 eV for Co (at most 0.3%), and no other element was tested. A distance between such a line and another element's has that error too, and shifts between like compounds should be surer. On the molecules by which we chose the PAW files, r²SCAN's shifts differed on average from those of all-electron PySCF, whose whole core relaxes, by 0.04 eV for N (1%; 8 molecules; 0.02 eV in the final-state part alone), 0.05 eV for C (1%; 10 molecules; 0.03 eV in the final-state part alone), 0.15 eV for Al (6%; 6 molecules; 0.09 eV in the final-state part alone) and 0.08 eV for Ni (8%; 3 molecules; 0.23 eV in the final-state part alone). In tests on Al, Cu or Ru, a line moved by 0.02 eV on average and 0.07 at most with the holes twice as far apart, at the same coverage (6 holes, in PBEsol); by 0.01 eV on average and 0.02 at most with a finer k-mesh (6 holes, in PBEsol); by 0.04 eV on average and 0.14 at most with a cutoff of 600 eV and exact projectors (6 holes, in r²SCAN). At the top of a tall species the holes' distance moved one by 0.11 eV. No thicker slab of a metal was tested. No shift of a surface species from a free molecule was checked against measurements, and such a one also has the error of the face's vacuum level. The lines are for this coverage, and include the field of the species in the other cells. In three PBEsol tests outside metals, a quarter of the coverage moved a line by 0.14 to 0.37 eV, or 14 to 27% of the species' change to the vacuum level. A line also depends on its structure: bonds 0.02 Å shorter moved one molecule's Hf 4f by 0.22 eV.", "substrate": {"about": "Its own lines are of a hole in a supercell of 128 atoms of the bulk crystal, at the slab's calculated lattice. The scales' crystals have lattices of their own, so even a pure metal's line can differ a little from the one that sets its scale.", "binding_energy_eV": {"Ni 2p3/2": {"r²SCAN": 852.87, "RPBE": 852.87, "PBEsol": 852.87}, "Al 2p3/2": {"r²SCAN": 72.42, "RPBE": 72.48, "PBEsol": 72.46}}, "clean_face's_work_function_eV": {"r²SCAN": 4.83, "RPBE": 4.62, "PBEsol": 4.81}, "work_function_with_the_species_in_r²SCAN_eV": 3.54}, "lines": [{"line": "N 1s", "atom": "N1", "which_is": "N in HNEtMe, bonded to H and 2 C, and to Al of the surface", "atoms_like_it_with_itself": 1, "bond_lengths_ang": {"H": [1.02], "C": [1.48, 1.48], "surface Al": [2.11]}, "height_over_the_clean_face's_outermost_heavy_atom_ang": 2.3, "binding_energy_eV": {"r²SCAN": 400.18, "RPBE": 400.2, "PBEsol": 400.23}, "shifts": [{"from": "free HNEtMe's N bonded to H and 2 C", "eV": {"r²SCAN": 0.37, "RPBE": 0.2, "PBEsol": 0.3}, "initial-state_part_in_r²SCAN_eV": 2.97, "final-state_part_in_r²SCAN_eV": -2.6}], "in_r²SCAN": {"bader_charge_without_and_with_the_hole_e": [-1.31, -1.28], "species'_gain_of_bader_electrons_with_the_hole": 0.33, "correction_for_the_hole's_images_already_included_eV": -0.08}}, {"line": "C 1s", "atom": "C2", "which_is": "C in HNEtMe, bonded to 2 H, N and C", "atoms_like_it_with_itself": 1, "bond_lengths_ang": {"H": [1.09, 1.1], "N": [1.48], "C": [1.52]}, "height_over_the_clean_face's_outermost_heavy_atom_ang": 3.0, "doubt": "With a hole in every cell the work function is under 2 eV, so the species probably draws too many electrons. In one such test, putting the holes twice as far apart cut those by 30%, and the line by 0.11 eV.", "binding_energy_eV": {"r²SCAN": 286.06, "RPBE": 286.07, "PBEsol": 286.04}, "shifts": [{"from": "free HNEtMe's C bonded to 2 H, N and C", "eV": {"r²SCAN": -0.43, "RPBE": -0.58, "PBEsol": -0.51}, "initial-state_part_in_r²SCAN_eV": 1.74, "final-state_part_in_r²SCAN_eV": -2.17}], "in_r²SCAN": {"bader_charge_without_and_with_the_hole_e": [0.32, -0.77], "species'_gain_of_bader_electrons_with_the_hole": 0.33, "correction_for_the_hole's_images_already_included_eV": -0.13}}, {"line": "C 1s", "atom": "C3", "which_is": "C in HNEtMe, bonded to 3 H and N", "atoms_like_it_with_itself": 1, "bond_lengths_ang": {"H": [1.09, 1.09, 1.09], "N": [1.48]}, "height_over_the_clean_face's_outermost_heavy_atom_ang": 3.0, "doubt": "With a hole in every cell the work function is under 2 eV, so the species probably draws too many electrons. In one such test, putting the holes twice as far apart cut those by 30%, and the line by 0.11 eV.", "binding_energy_eV": {"r²SCAN": 286.03, "RPBE": 286.03, "PBEsol": 285.96}, "shifts": [{"from": "free HNEtMe's C bonded to 3 H and N", "eV": {"r²SCAN": -0.45, "RPBE": -0.62, "PBEsol": -0.55}, "initial-state_part_in_r²SCAN_eV": 1.71, "final-state_part_in_r²SCAN_eV": -2.16}], "in_r²SCAN": {"bader_charge_without_and_with_the_hole_e": [0.31, -0.82], "species'_gain_of_bader_electrons_with_the_hole": 0.33, "correction_for_the_hole's_images_already_included_eV": -0.11}}, {"line": "C 1s", "atom": "C4", "which_is": "C in HNEtMe, bonded to 3 H and C", "atoms_like_it_with_itself": 1, "bond_lengths_ang": {"H": [1.09, 1.09, 1.09], "C": [1.52]}, "height_over_the_clean_face's_outermost_heavy_atom_ang": 4.4, "doubt": "With a hole in every cell the work function is under 2 eV, so the species probably draws too many electrons. In one such test, putting the holes twice as far apart cut those by 30%, and the line by 0.11 eV. The hole draws much of an electron from the slab, although it lies over 4 Å above the surface. That state may be weak in a spectrum, whose main line would then lie higher.", "binding_energy_eV": {"r²SCAN": 286.05, "RPBE": 285.98, "PBEsol": 285.96}, "shifts": [{"from": "free HNEtMe's C bonded to 3 H and C", "eV": {"r²SCAN": 0.29, "RPBE": 0.04, "PBEsol": 0.15}, "initial-state_part_in_r²SCAN_eV": 1.62, "final-state_part_in_r²SCAN_eV": -1.33}], "in_r²SCAN": {"bader_charge_without_and_with_the_hole_e": [0.01, -1.15], "species'_gain_of_bader_electrons_with_the_hole": 0.47, "correction_for_the_hole's_images_already_included_eV": -0.14}}, {"line": "Al 2p3/2", "atom": "Al5", "which_is": "surface Al bonded to 6 Ni and 2 Al, and to N of the species", "atoms_like_it_with_itself": 1, "bond_lengths_ang": {"Ni": [2.5, 2.52, 2.52, 2.53, 2.72, 2.73], "Al": [2.87, 2.9], "species N": [2.11]}, "height_over_the_clean_face's_outermost_heavy_atom_ang": 0.2, "binding_energy_eV": {"r²SCAN": 72.71, "RPBE": 72.77, "PBEsol": 72.75}, "shifts": [{"from": "the substrate's own line", "eV": {"r²SCAN": 0.29, "RPBE": 0.29, "PBEsol": 0.29}, "initial-state_part_in_r²SCAN_eV": 0.41, "final-state_part_in_r²SCAN_eV": -0.12}], "in_r²SCAN": {"bader_charge_without_and_with_the_hole_e": [1.74, 0.33], "correction_for_the_hole's_images_already_included_eV": 0.0}}], "agreement_of_the_functionals": {"shifts_whose_sign_they_agree_on": 4, "shifts_whose_sign_they_disagree_on": 0, "other_shifts_within_0.1_eV_of_zero_in_one_or_more": 1, "their_mean_span": "0.15 eV, or 40% of the shifts' mean size"}, "clean_face's_top_atoms'_binding_energies_in_r²SCAN_eV": ["Al bonded to 6 Ni and 4 Al, 0.0 Å deep: 72.25", "Al bonded to 8 Ni and 6 Al, 2.1 Å deep: 72.27"], "structure": {"about": "In Å, with z along the outward normal. The atoms with lines are numbered, and the rest of the species and the slab's nearest atoms follow.", "cell_ang": [[11.43, 0.0, 0.0], [-5.715, 8.082, 0.0], [0.0, 0.0, 22.0]], "atoms": ["N1 0.00 0.00 0.00", "C2 -1.13 0.71 0.65", "C3 0.34 -1.26 0.69", "C4 -0.79 1.29 2.01", "Al5 -0.14 -0.17 -2.10", "H -1.64 1.86 2.38", "H 0.06 1.98 1.93", "H -0.55 0.53 2.75", "H -1.96 0.01 0.70", "H -1.43 1.51 -0.03", "H 0.81 0.62 0.04", "H -0.50 -1.94 0.60", "H 1.20 -1.72 0.19", "H 0.58 -1.09 1.74", "Ni -1.56 -2.18 -2.54", "Ni 1.30 -2.18 -2.55", "Ni -1.57 1.86 -2.55", "Ni 1.31 1.86 -2.55", "Ni -1.54 -0.16 -4.43", "Ni 1.27 -0.16 -4.43", "Al -3.00 -0.17 -2.37", "Al 2.74 -0.16 -2.38", "Al -0.13 -2.18 -4.43", "Al -0.13 1.87 -4.43", "Al -0.13 3.87 -2.34"]}, "run_times": ["the ground state of a slab in VASP, in PBEsol and then RPBE and then r²SCAN (77 atoms): 1,120 s on 16 vCPUs (AMD EPYC).", "a core hole of a slab in VASP, in PBEsol and then RPBE and then r²SCAN, 5 runs (77 atoms): 966 to 1,211 s each on 16 vCPUs (AMD EPYC, Intel Xeon)."]}